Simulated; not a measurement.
{"material": "amorphous Ba₂Ga₂O₅ on 4H-SiC", "family": "amorphous insulators on GaN and silicon carbide", "design": {"channel": "4H-SiC", "host": "Ba", "guest": "Ga", "share": 0.5, "nitrogen": 0}, "what": "one periodic stack of amorphous Ba₂Ga₂O₅ and 4H-SiC(0001), with two interfaces", "formula": "Ba22Ga22C120H24O67Si120", "method": "Quenched from the melt with the learned potential PET-MAD, and partly relaxed in r²SCAN with the channel's inner planes held. The barriers use this stack's line-up, HSE06 edges for the channel, and dielectric-dependent PBE0 edges for the vibrating glass. The channel is two mirrored halves, whose backs are capped with hydrogen and face each other across a gap.", "check_against_measurements": {"summary": "Barriers for holes were compared with 18 photoemission values from three groups, mostly of simple oxides on GaN. A change of insulator within one group's values was 0.63 eV off, against 1.03 eV for predicting no change, but among the metal oxides alone it was hardly better than predicting no change. Barriers for electrons failed the same check (1.6 eV off, no better than no change), and oxynitrides, the interface's own dipole and the other properties are unchecked.", "properties": {"barrier for holes": {"bar": "missed, with an error in a change of 0.63 eV, where 0.5 was allowed and predicting no change gives 1.03", "least_change_taken_as_resolved": "0.65 eV"}}, "failed": {"barrier for electrons": "an error in a change of 1.63 eV, against a bar of 0.50 and 1.60 for predicting no change"}}, "known_limit": "Against 12 measured cases on GaN and SiC, ten of this method's conduction edges were within about 0.8 eV, as often high as low. MgO's was about 3 eV too low, and that of an oxide of Al and Ti 1.5 eV too high. So a change in the barrier for electrons between insulators was no better than predicting none.", "caveats": ["By our own rule, a cell is partly crystallised if its cations' strongest Bragg peak is over half a perfect crystal's. Glassy ones have 0.15 to 0.4 of it, and some lie between.", "The hybrid's gaps of these glasses can miss those of real films by about 2 eV either way. Silica's is 9.9 eV against a measured 8.9 (Afanas'ev and Stesmans, 2000), and MgO's barriers on GaN are 2.3 eV for holes and 0.1 for electrons, against a measured 1.2 and 2.8 (Supardan and colleagues, 2019)."], "quench_ps": 13.8, "partly_crystallised": false, "strongest_bragg_peak_of_the_cations": 0.22, "barriers_ev": {"electrons": 0.294, "holes": 1.687}, "r2scan_gap_at_one_k_point_ev": 1.652, "largest_force_left_ev_angstrom": 0.145, "structure_from_learned_potential": {"lattice_angstrom": [[9.228, 5.328, 0.0], [-9.228, 5.328, 0.0], [0.0, 0.0, 49.302]], "sites_fractional": [["Si", 0.9988, 0.4929, 0.5577], ["Si", 0.1662, 0.8369, 0.5591], ["Si", 0.9953, 0.0017, 0.5567], ["Si", 0.1655, 0.3309, 0.556], ["Si", 0.3324, 0.6661, 0.5486], ["Si", 0.3366, 0.1737, 0.5567], ["Si", 0.5039, 0.5015, 0.5563], ["Si", 0.6682, 0.8354, 0.5564], ["Si", 0.4998, 0.0061, 0.5546], ["Si", 0.6684, 0.3352, 0.5564], ["Si", 0.8305, 0.6716, 0.5574], ["Si", 0.832, 0.167, 0.5552], ["C", 0.1641, 0.6663, 0.5447], ["C", 0.3309, 0.0018, 0.5438], ["C", 0.1663, 0.1664, 0.5434], ["C", 0.3345, 0.4994, 0.5433], ["C", 0.4998, 0.8353, 0.5434], ["C", 0.5031, 0.3366, 0.5429], ["C", 0.6653, 0.6691, 0.543], ["C", 0.8303, 0.0003, 0.5426], ["C", 0.6674, 0.1696, 0.5424], ["C", 0.8361, 0.5034, 0.5448], ["C", 0.0002, 0.8353, 0.5444], ["C", 0.0001, 0.3323, 0.5427], ["Si", 0.1649, 0.6666, 0.5048], ["Si", 0.332, 0.0007, 0.5053], ["Si", 0.1661, 0.1659, 0.5052], ["Si", 0.3336, 0.499, 0.5042], ["Si", 0.5009, 0.8343, 0.5042], ["Si", 0.5009, 0.3338, 0.5049], ["Si", 0.6671, 0.6672, 0.505], ["Si", 0.8332, 0.9999, 0.5048], ["Si", 0.6669, 0.1678, 0.5046], ["Si", 0.8337, 0.5005, 0.5057], ["Si", 0.0003, 0.834, 0.5058], ["Si", 0.9995, 0.3327, 0.5048], ["C", 0.1667, 0.5, 0.4921], ["C", 0.3333, 0.8333, 0.4921], ["C", 0.1667, 1.0, 0.4921], ["C", 0.3333, 0.3333, 0.4921], ["C", 0.5, 0.6667, 0.4921], ["C", 0.5, 0.1667, 0.4921], ["C", 0.6667, 0.5, 0.4921], ["C", 0.8333, 0.8333, 0.4921], ["C", 0.6667, 1.0, 0.4921], ["C", 0.8333, 0.3333, 0.4921], ["C", 0.0, 0.6667, 0.4921], ["C", 0.0, 0.1667, 0.4921], ["Si", 0.1667, 0.5, 0.4537], ["Si", 0.3333, 0.8333, 0.4537], ["Si", 0.1667, 1.0, 0.4537], ["Si", 0.3333, 0.3333, 0.4537], ["Si", 0.5, 0.6667, 0.4537], ["Si", 0.5, 0.1667, 0.4537], ["Si", 0.6667, 0.5, 0.4537], ["Si", 0.8333, 0.8333, 0.4537], ["Si", 0.6667, 1.0, 0.4537], ["Si", 0.8333, 0.3333, 0.4537], ["Si", 0.0, 0.6667, 0.4537], ["Si", 0.0, 0.1667, 0.4537], ["C", 0.1667, 0.6667, 0.4409], ["C", 0.3333, 0.0, 0.4409], ["C", 0.1667, 0.1667, 0.4409], ["C", 0.3333, 0.5, 0.4409], ["C", 0.5, 0.8333, 0.4409], ["C", 0.5, 0.3333, 0.4409], ["C", 0.6667, 0.6667, 0.4409], ["C", 0.8333, 0.0, 0.4409], ["C", 0.6667, 0.1667, 0.4409], ["C", 0.8333, 0.5, 0.4409], ["C", 0.0, 0.8333, 0.4409], ["C", 0.0, 0.3333, 0.4409], ["Si", 0.1667, 0.6667, 0.4026], ["Si", 0.3333, 0.0, 0.4026], ["Si", 0.1667, 0.1667, 0.4026], ["Si", 0.3333, 0.5, 0.4026], ["Si", 0.5, 0.8333, 0.4026], ["Si", 0.5, 0.3333, 0.4026], ["Si", 0.6667, 0.6667, 0.4026], ["Si", 0.8333, 0.0, 0.4026], ["Si", 0.6667, 0.1667, 0.4026], ["Si", 0.8333, 0.5, 0.4026], ["Si", 0.0, 0.8333, 0.4026], ["Si", 0.0, 0.3333, 0.4026], ["C", 1.0, 0.5, 0.39], ["C", 0.1667, 0.8333, 0.39], ["C", 0.0, 0.0, 0.39], ["C", 0.1667, 0.3333, 0.39], ["C", 0.3333, 0.6667, 0.39], ["C", 0.3333, 0.1667, 0.39], ["C", 0.5, 0.5, 0.39], ["C", 0.6667, 0.8333, 0.39], ["C", 0.5, 1.0, 0.39], ["C", 0.6667, 0.3333, 0.39], ["C", 0.8333, 0.6667, 0.39], ["C", 0.8333, 0.1667, 0.39], ["Si", 1.0, 0.5, 0.3516], ["Si", 0.1667, 0.8333, 0.3516], ["Si", 0.0, 0.0, 0.3516], ["Si", 0.1667, 0.3333, 0.3516], ["Si", 0.3333, 0.6667, 0.3516], ["Si", 0.3333, 0.1667, 0.3516], ["Si", 0.5, 0.5, 0.3516], ["Si", 0.6667, 0.8333, 0.3516], ["Si", 0.5, 1.0, 0.3516], ["Si", 0.6667, 0.3333, 0.3516], ["Si", 0.8333, 0.6667, 0.3516], ["Si", 0.8333, 0.1667, 0.3516], ["C", 0.1667, 0.6667, 0.3388], ["C", 0.3333, 0.0, 0.3388], ["C", 0.1667, 0.1667, 0.3388], ["C", 0.3333, 0.5, 0.3388], ["C", 0.5, 0.8333, 0.3388], ["C", 0.5, 0.3333, 0.3388], ["C", 0.6667, 0.6667, 0.3388], ["C", 0.8333, 0.0, 0.3388], ["C", 0.6667, 0.1667, 0.3388], ["C", 0.8333, 0.5, 0.3388], ["C", 0.0, 0.8333, 0.3388], ["C", 0.0, 0.3333, 0.3388], ["H", 0.1667, 0.6667, 0.3171], ["H", 0.3333, 0.0, 0.3171], ["H", 0.1667, 0.1667, 0.3171], ["H", 0.3333, 0.5, 0.3171], ["H", 0.5, 0.8333, 0.3171], ["H", 0.5, 0.3333, 0.3171], ["H", 0.6667, 0.6667, 0.3171], ["H", 0.8333, 0.0, 0.3171], ["H", 0.6667, 0.1667, 0.3171], ["H", 0.8333, 0.5, 0.3171], ["H", 0.0, 0.8333, 0.3171], ["H", 0.0, 0.3333, 0.3171], ["Si", 0.0023, 0.5067, 0.9995], ["Si", 0.1704, 0.8398, 0.9993], ["Si", 0.0013, 0.0042, 0.9981], ["Si", 0.1657, 0.3352, 0.0097], ["Si", 0.3334, 0.6705, 0.9992], ["Si", 0.3357, 0.172, 0.9989], ["Si", 0.4992, 0.4996, 0.9991], ["Si", 0.6668, 0.8333, 0.9996], ["Si", 0.5013, 0.0022, 0.0003], ["Si", 0.666, 0.3359, 0.9971], ["Si", 0.8371, 0.6715, 0.0003], ["Si", 0.8321, 0.1661, 0.9977], ["C", 0.1684, 0.6707, 0.0125], ["C", 0.3351, 0.0047, 0.0123], ["C", 0.1675, 0.1685, 0.0132], ["C", 0.3337, 0.5038, 0.0129], ["C", 0.5002, 0.8339, 0.0128], ["C", 0.5013, 0.3357, 0.0123], ["C", 0.6668, 0.667, 0.0122], ["C", 0.8336, 0.0015, 0.0119], ["C", 0.6685, 0.1703, 0.0116], ["C", 0.8336, 0.5013, 0.012], ["C", 0.0033, 0.8391, 0.0125], ["C", 0.9977, 0.3358, 0.0121], ["Si", 0.167, 0.6681, 0.0508], ["Si", 0.3338, 0.0009, 0.0507], ["Si", 0.1669, 0.1655, 0.0519], ["Si", 0.3347, 0.5019, 0.0519], ["Si", 0.5001, 0.8338, 0.0509], ["Si", 0.5012, 0.3337, 0.0505], ["Si", 0.6671, 0.6666, 0.0507], ["Si", 0.8327, 0.9997, 0.0504], ["Si", 0.6668, 0.1673, 0.0502], ["Si", 0.8329, 0.5001, 0.0505], ["Si", 0.0004, 0.8343, 0.0507], ["Si", 0.998, 0.3336, 0.0516], ["C", 0.1667, 0.5, 0.0637], ["C", 0.3333, 0.8333, 0.0637], ["C", 0.1667, 1.0, 0.0637], ["C", 0.3333, 0.3333, 0.0637], ["C", 0.5, 0.6667, 0.0637], ["C", 0.5, 0.1667, 0.0637], ["C", 0.6667, 0.5, 0.0637], ["C", 0.8333, 0.8333, 0.0637], ["C", 0.6667, 1.0, 0.0637], ["C", 0.8333, 0.3333, 0.0637], ["C", 0.0, 0.6667, 0.0637], ["C", 0.0, 0.1667, 0.0637], ["Si", 0.1667, 0.5, 0.1021], ["Si", 0.3333, 0.8333, 0.1021], ["Si", 0.1667, 1.0, 0.1021], ["Si", 0.3333, 0.3333, 0.1021], ["Si", 0.5, 0.6667, 0.1021], ["Si", 0.5, 0.1667, 0.1021], ["Si", 0.6667, 0.5, 0.1021], ["Si", 0.8333, 0.8333, 0.1021], ["Si", 0.6667, 1.0, 0.1021], ["Si", 0.8333, 0.3333, 0.1021], ["Si", 0.0, 0.6667, 0.1021], ["Si", 0.0, 0.1667, 0.1021], ["C", 0.1667, 0.6667, 0.1149], ["C", 0.3333, 0.0, 0.1149], ["C", 0.1667, 0.1667, 0.1149], ["C", 0.3333, 0.5, 0.1149], ["C", 0.5, 0.8333, 0.1149], ["C", 0.5, 0.3333, 0.1149], ["C", 0.6667, 0.6667, 0.1149], ["C", 0.8333, 0.0, 0.1149], ["C", 0.6667, 0.1667, 0.1149], ["C", 0.8333, 0.5, 0.1149], ["C", 0.0, 0.8333, 0.1149], ["C", 0.0, 0.3333, 0.1149], ["Si", 0.1667, 0.6667, 0.1532], ["Si", 0.3333, 0.0, 0.1532], ["Si", 0.1667, 0.1667, 0.1532], ["Si", 0.3333, 0.5, 0.1532], ["Si", 0.5, 0.8333, 0.1532], ["Si", 0.5, 0.3333, 0.1532], ["Si", 0.6667, 0.6667, 0.1532], ["Si", 0.8333, 0.0, 0.1532], ["Si", 0.6667, 0.1667, 0.1532], ["Si", 0.8333, 0.5, 0.1532], ["Si", 0.0, 0.8333, 0.1532], ["Si", 0.0, 0.3333, 0.1532], ["C", 1.0, 0.5, 0.1659], ["C", 0.1667, 0.8333, 0.1659], ["C", 0.0, 0.0, 0.1659], ["C", 0.1667, 0.3333, 0.1659], ["C", 0.3333, 0.6667, 0.1659], ["C", 0.3333, 0.1667, 0.1659], ["C", 0.5, 0.5, 0.1659], ["C", 0.6667, 0.8333, 0.1659], ["C", 0.5, 1.0, 0.1659], ["C", 0.6667, 0.3333, 0.1659], ["C", 0.8333, 0.6667, 0.1659], ["C", 0.8333, 0.1667, 0.1659], ["Si", 1.0, 0.5, 0.2043], ["Si", 0.1667, 0.8333, 0.2043], ["Si", 0.0, 0.0, 0.2043], ["Si", 0.1667, 0.3333, 0.2043], ["Si", 0.3333, 0.6667, 0.2043], ["Si", 0.3333, 0.1667, 0.2043], ["Si", 0.5, 0.5, 0.2043], ["Si", 0.6667, 0.8333, 0.2043], ["Si", 0.5, 1.0, 0.2043], ["Si", 0.6667, 0.3333, 0.2043], ["Si", 0.8333, 0.6667, 0.2043], ["Si", 0.8333, 0.1667, 0.2043], ["C", 0.1667, 0.6667, 0.2171], ["C", 0.3333, 0.0, 0.2171], ["C", 0.1667, 0.1667, 0.2171], ["C", 0.3333, 0.5, 0.2171], ["C", 0.5, 0.8333, 0.2171], ["C", 0.5, 0.3333, 0.2171], ["C", 0.6667, 0.6667, 0.2171], ["C", 0.8333, 0.0, 0.2171], ["C", 0.6667, 0.1667, 0.2171], ["C", 0.8333, 0.5, 0.2171], ["C", 0.0, 0.8333, 0.2171], ["C", 0.0, 0.3333, 0.2171], ["H", 0.1667, 0.6667, 0.2388], ["H", 0.3333, 0.0, 0.2388], ["H", 0.1667, 0.1667, 0.2388], ["H", 0.3333, 0.5, 0.2388], ["H", 0.5, 0.8333, 0.2388], ["H", 0.5, 0.3333, 0.2388], ["H", 0.6667, 0.6667, 0.2388], ["H", 0.8333, 0.0, 0.2388], ["H", 0.6667, 0.1667, 0.2388], ["H", 0.8333, 0.5, 0.2388], ["H", 0.0, 0.8333, 0.2388], ["H", 0.0, 0.3333, 0.2388], ["Ga", 0.1632, 0.7517, 0.754], ["Ba", 0.8904, 0.6202, 0.8672], ["O", 0.6679, 0.3286, 0.5898], ["O", 0.6594, 0.3634, 0.8901], ["O", 0.6571, 0.8282, 0.9662], ["O", 0.9701, 0.1734, 0.6331], ["O", 0.6434, 0.6313, 0.8725], ["O", 0.5084, 0.502, 0.5892], ["Ga", 0.8343, 0.8857, 0.6728], ["Ga", 0.3543, 0.5064, 0.6451], ["O", 0.6416, 0.5107, 0.6339], ["Ba", 0.5382, 0.9435, 0.7837], ["O", 0.5488, 0.889, 0.9162], ["Ga", 0.4904, 0.3468, 0.615], ["O", 0.3963, 0.9813, 0.8259], ["O", 0.3907, 0.2424, 0.7609], ["Ba", 0.1841, 0.3993, 0.8699], ["O", 0.2063, 0.6131, 0.7438], ["O", 0.0767, 0.8454, 0.8385], ["Ga", 0.3319, 0.5971, 0.7202], ["O", 0.3254, 0.1775, 0.9665], ["Ga", 0.4971, 0.8327, 0.9507], ["Ba", 0.2724, 0.1808, 0.8104], ["Ga", 0.8953, 0.4494, 0.6912], ["O", 0.9546, 0.6382, 0.9164], ["O", 0.9889, 0.71, 0.7385], ["O", 0.1713, 0.837, 0.9661], ["Ba", 0.8526, 0.0049, 0.9297], ["O", 0.1696, 0.832, 0.5918], ["O", 0.4969, 0.1881, 0.6327], ["Ba", 0.6566, 0.5753, 0.9307], ["O", 0.8509, 0.6793, 0.9673], ["O", 0.6718, 0.045, 0.6317], ["O", 0.2238, 0.6574, 0.8473], ["O", 0.3169, 0.9364, 0.7478], ["O", 0.4939, 0.67, 0.631], ["O", 0.5962, 0.5852, 0.7562], ["O", 0.6685, 0.8401, 0.5898], ["Ga", 0.5326, 0.423, 0.8756], ["Ga", 0.9773, 0.8307, 0.7139], ["Ba", 0.9036, 0.9962, 0.84], ["O", 0.4837, 0.3558, 0.8406], ["O", 0.8196, 0.6135, 0.8107], ["Ga", 0.9592, 0.0192, 0.7626], ["O", 0.823, 0.344, 0.6579], ["Ba", 0.6275, 0.2116, 0.835], ["O", 0.3229, 0.596, 0.6806], ["O", 0.6097, 0.1031, 0.6883], ["O", 0.3419, 0.3321, 0.644], ["O", 0.1339, 0.738, 0.7923], ["Ba", 0.5843, 0.6181, 0.8143], ["Ga", 0.014, 0.6851, 0.9507], ["O", 0.8298, 0.1697, 0.5885], ["Ga", 0.8223, 0.0108, 0.6126], ["Ba", 0.2249, 0.3323, 0.9435], ["O", 0.1733, 0.3375, 0.5885], ["Ba", 0.7469, 0.4577, 0.764], ["O", 0.0444, 0.6258, 0.6761], ["Ga", 0.0356, 0.3339, 0.6109], ["O", 0.9762, 0.0062, 0.5892], ["O", 0.8125, 0.6787, 0.5898], ["Ba", 0.7877, 0.1629, 0.7303], ["O", 0.0774, 0.0049, 0.7353], ["O", 0.3498, 0.1962, 0.5892], ["Ba", 0.8525, 0.3503, 0.9267], ["O", 0.7771, 0.7656, 0.7057], ["Ga", 0.7581, 0.1446, 0.6641], ["O", 0.7613, 0.9136, 0.7562], ["Ga", 0.988, 0.7774, 0.804], ["O", 0.0095, 0.2522, 0.9059], ["O", 0.3303, 0.4271, 0.7243], ["O", 0.8445, 0.1768, 0.9651], ["Ga", 0.6229, 0.1625, 0.6107], ["O", 0.0109, 0.2065, 0.7601], ["Ba", 0.4888, 0.7867, 0.8689], ["O", 0.4979, 0.991, 0.9672], ["O", 0.6944, 0.2143, 0.7868], ["O", 0.0095, 0.5176, 0.9663], ["O", 0.8403, 0.0521, 0.6841], ["O", 0.6599, 0.3354, 0.9641], ["Ga", 0.6556, 0.6723, 0.6141], ["O", 0.3292, 0.1209, 0.7022], ["Ba", 0.3753, 0.905, 0.6959], ["Ga", 0.2293, 0.8104, 0.8298], ["O", 0.3435, 0.447, 0.7903], ["O", 0.9975, 0.9479, 0.7938], ["O", 0.8001, 0.8483, 0.6361], ["O", 0.1683, 0.4878, 0.6359], ["O", 0.5073, 0.0104, 0.5872], ["Ba", 0.1601, 0.0535, 0.6258], ["O", 0.6462, 0.8977, 0.8294], ["O", 0.0227, 0.3766, 0.6975], ["O", 0.7615, 0.3984, 0.7164], ["O", 0.3895, 0.3801, 0.9017], ["O", 0.3411, 0.6718, 0.966], ["Ba", 0.3821, 0.8147, 0.6204], ["O", 0.4789, 0.4952, 0.9669], ["O", 0.5012, 0.7713, 0.7255], ["O", 0.0148, 0.0245, 0.966], ["O", 0.0786, 0.2453, 0.8316], ["Ba", 0.0966, 0.4189, 0.7905], ["Ga", 0.1305, 0.5145, 0.6715], ["Ba", 0.1339, 0.2081, 0.6937], ["O", 0.0038, 0.4745, 0.5907], ["Ba", 0.4559, 0.1379, 0.9312], ["O", 0.0199, 0.9085, 0.679], ["Ga", 0.6565, 0.7507, 0.735], ["Ba", 0.9097, 0.5869, 0.6271], ["Ga", 0.4046, 0.4233, 0.7572], ["Ga", 0.2884, 0.0893, 0.7379], ["Ba", 0.5547, 0.3252, 0.6796]]}, "structure_after_r2scan": {"lattice_angstrom": [[9.228, 5.328, 0.0], [-9.228, 5.328, 0.0], [0.0, 0.0, 49.302]], "sites_fractional": [["Si", 0.9973, 0.4905, 0.5582], ["Si", 0.1651, 0.8346, 0.5588], ["Si", 0.9939, 0.9987, 0.5569], ["Si", 0.1628, 0.3276, 0.5565], ["Si", 0.3307, 0.6628, 0.5477], ["Si", 0.3355, 0.1705, 0.5567], ["Si", 0.5029, 0.4981, 0.5564], ["Si", 0.6666, 0.8306, 0.5561], ["Si", 0.4989, 0.0035, 0.5545], ["Si", 0.666, 0.3312, 0.5565], ["Si", 0.8294, 0.6667, 0.5576], ["Si", 0.8297, 0.1646, 0.5556], ["C", 0.1627, 0.6638, 0.5447], ["C", 0.3303, 0.9995, 0.5436], ["C", 0.165, 0.1638, 0.5437], ["C", 0.3327, 0.4959, 0.5436], ["C", 0.4986, 0.8323, 0.5432], ["C", 0.5016, 0.3337, 0.5429], ["C", 0.6646, 0.6655, 0.5429], ["C", 0.8291, 0.9982, 0.543], ["C", 0.6663, 0.1671, 0.5423], ["C", 0.8347, 0.4998, 0.5449], ["C", 0.9985, 0.8326, 0.5446], ["C", 0.9984, 0.3298, 0.5431], ["Si", 0.1647, 0.6662, 0.5047], ["Si", 0.3319, 0.0005, 0.5053], ["Si", 0.1657, 0.1653, 0.5054], ["Si", 0.3334, 0.4983, 0.5042], ["Si", 0.5006, 0.8336, 0.504], ["Si", 0.5009, 0.3335, 0.505], ["Si", 0.667, 0.6664, 0.505], ["Si", 0.833, 0.9995, 0.505], ["Si", 0.6668, 0.1676, 0.5046], ["Si", 0.8335, 0.4997, 0.5059], ["Si", 0.0001, 0.8337, 0.5059], ["Si", 0.9989, 0.332, 0.5051], ["C", 0.1667, 0.5, 0.4921], ["C", 0.3333, 0.8333, 0.4921], ["C", 0.1667, 1.0, 0.4921], ["C", 0.3333, 0.3333, 0.4921], ["C", 0.5, 0.6667, 0.4921], ["C", 0.5, 0.1667, 0.4921], ["C", 0.6667, 0.5, 0.4921], ["C", 0.8333, 0.8333, 0.4921], ["C", 0.6667, 1.0, 0.4921], ["C", 0.8333, 0.3333, 0.4921], ["C", 0.0, 0.6667, 0.4921], ["C", 0.0, 0.1667, 0.4921], ["Si", 0.1667, 0.5, 0.4537], ["Si", 0.3333, 0.8333, 0.4537], ["Si", 0.1667, 1.0, 0.4537], ["Si", 0.3333, 0.3333, 0.4537], ["Si", 0.5, 0.6667, 0.4537], ["Si", 0.5, 0.1667, 0.4537], ["Si", 0.6667, 0.5, 0.4537], ["Si", 0.8333, 0.8333, 0.4537], ["Si", 0.6667, 1.0, 0.4537], ["Si", 0.8333, 0.3333, 0.4537], ["Si", 0.0, 0.6667, 0.4537], ["Si", 0.0, 0.1667, 0.4537], ["C", 0.1667, 0.6667, 0.4409], ["C", 0.3333, 0.0, 0.4409], ["C", 0.1667, 0.1667, 0.4409], ["C", 0.3333, 0.5, 0.4409], ["C", 0.5, 0.8333, 0.4409], ["C", 0.5, 0.3333, 0.4409], ["C", 0.6667, 0.6667, 0.4409], ["C", 0.8333, 0.0, 0.4409], ["C", 0.6667, 0.1667, 0.4409], ["C", 0.8333, 0.5, 0.4409], ["C", 0.0, 0.8333, 0.4409], ["C", 0.0, 0.3333, 0.4409], ["Si", 0.1667, 0.6667, 0.4026], ["Si", 0.3333, 0.0, 0.4026], ["Si", 0.1667, 0.1667, 0.4026], ["Si", 0.3333, 0.5, 0.4026], ["Si", 0.5, 0.8333, 0.4026], ["Si", 0.5, 0.3333, 0.4026], ["Si", 0.6667, 0.6667, 0.4026], ["Si", 0.8333, 0.0, 0.4026], ["Si", 0.6667, 0.1667, 0.4026], ["Si", 0.8333, 0.5, 0.4026], ["Si", 0.0, 0.8333, 0.4026], ["Si", 0.0, 0.3333, 0.4026], ["C", 1.0, 0.5, 0.39], ["C", 0.1667, 0.8333, 0.39], ["C", 0.0, 0.0, 0.39], ["C", 0.1667, 0.3333, 0.39], ["C", 0.3333, 0.6667, 0.39], ["C", 0.3333, 0.1667, 0.39], ["C", 0.5, 0.5, 0.39], ["C", 0.6667, 0.8333, 0.39], ["C", 0.5, 1.0, 0.39], ["C", 0.6667, 0.3333, 0.39], ["C", 0.8333, 0.6667, 0.39], ["C", 0.8333, 0.1667, 0.39], ["Si", 1.0, 0.5, 0.3516], ["Si", 0.1667, 0.8333, 0.3516], ["Si", 0.0, 0.0, 0.3516], ["Si", 0.1667, 0.3333, 0.3516], ["Si", 0.3333, 0.6667, 0.3516], ["Si", 0.3333, 0.1667, 0.3516], ["Si", 0.5, 0.5, 0.3516], ["Si", 0.6667, 0.8333, 0.3516], ["Si", 0.5, 1.0, 0.3516], ["Si", 0.6667, 0.3333, 0.3516], ["Si", 0.8333, 0.6667, 0.3516], ["Si", 0.8333, 0.1667, 0.3516], ["C", 0.1667, 0.6667, 0.3388], ["C", 0.3333, 0.0, 0.3388], ["C", 0.1667, 0.1667, 0.3388], ["C", 0.3333, 0.5, 0.3388], ["C", 0.5, 0.8333, 0.3388], ["C", 0.5, 0.3333, 0.3388], ["C", 0.6667, 0.6667, 0.3388], ["C", 0.8333, 0.0, 0.3388], ["C", 0.6667, 0.1667, 0.3388], ["C", 0.8333, 0.5, 0.3388], ["C", 0.0, 0.8333, 0.3388], ["C", 0.0, 0.3333, 0.3388], ["H", 0.1667, 0.6667, 0.3171], ["H", 0.3333, 0.0, 0.3171], ["H", 0.1667, 0.1667, 0.3171], ["H", 0.3333, 0.5, 0.3171], ["H", 0.5, 0.8333, 0.3171], ["H", 0.5, 0.3333, 0.3171], ["H", 0.6667, 0.6667, 0.3171], ["H", 0.8333, 0.0, 0.3171], ["H", 0.6667, 0.1667, 0.3171], ["H", 0.8333, 0.5, 0.3171], ["H", 0.0, 0.8333, 0.3171], ["H", 0.0, 0.3333, 0.3171], ["Si", 0.002, 0.5048, 0.9997], ["Si", 0.1696, 0.837, 0.9991], ["Si", 0.002, 0.0026, 0.9985], ["Si", 0.1663, 0.3341, 0.0091], ["Si", 0.3327, 0.6682, 0.9995], ["Si", 0.3379, 0.1689, 0.999], ["Si", 0.4986, 0.4973, 0.999], ["Si", 0.6667, 0.8312, 0.0], ["Si", 0.5017, 0.9989, 0.9999], ["Si", 0.6667, 0.3338, 0.9969], ["Si", 0.8364, 0.6697, 0.0001], ["Si", 0.8325, 0.1635, 0.9978], ["C", 0.1681, 0.6689, 0.0126], ["C", 0.3355, 0.0016, 0.0121], ["C", 0.169, 0.1677, 0.0129], ["C", 0.3339, 0.5022, 0.013], ["C", 0.5003, 0.8321, 0.013], ["C", 0.5023, 0.3341, 0.0122], ["C", 0.6666, 0.665, 0.0122], ["C", 0.834, 0.9995, 0.012], ["C", 0.6684, 0.1679, 0.0114], ["C", 0.8334, 0.4999, 0.012], ["C", 0.003, 0.837, 0.0124], ["C", 0.998, 0.334, 0.0121], ["Si", 0.1669, 0.6678, 0.0508], ["Si", 0.334, 0.0003, 0.0505], ["Si", 0.1672, 0.1657, 0.0517], ["Si", 0.3344, 0.5013, 0.0519], ["Si", 0.4999, 0.8334, 0.0509], ["Si", 0.5014, 0.3334, 0.0504], ["Si", 0.667, 0.666, 0.0506], ["Si", 0.8327, 0.9992, 0.0504], ["Si", 0.6667, 0.1667, 0.0501], ["Si", 0.8327, 0.4999, 0.0504], ["Si", 0.0002, 0.8339, 0.0506], ["Si", 0.9982, 0.3332, 0.0516], ["C", 0.1667, 0.5, 0.0637], ["C", 0.3333, 0.8333, 0.0637], ["C", 0.1667, 1.0, 0.0637], ["C", 0.3333, 0.3333, 0.0637], ["C", 0.5, 0.6667, 0.0637], ["C", 0.5, 0.1667, 0.0637], ["C", 0.6667, 0.5, 0.0637], ["C", 0.8333, 0.8333, 0.0637], ["C", 0.6667, 1.0, 0.0637], ["C", 0.8333, 0.3333, 0.0637], ["C", 0.0, 0.6667, 0.0637], ["C", 0.0, 0.1667, 0.0637], ["Si", 0.1667, 0.5, 0.1021], ["Si", 0.3333, 0.8333, 0.1021], ["Si", 0.1667, 1.0, 0.1021], ["Si", 0.3333, 0.3333, 0.1021], ["Si", 0.5, 0.6667, 0.1021], ["Si", 0.5, 0.1667, 0.1021], ["Si", 0.6667, 0.5, 0.1021], ["Si", 0.8333, 0.8333, 0.1021], ["Si", 0.6667, 1.0, 0.1021], ["Si", 0.8333, 0.3333, 0.1021], ["Si", 0.0, 0.6667, 0.1021], ["Si", 0.0, 0.1667, 0.1021], ["C", 0.1667, 0.6667, 0.1149], ["C", 0.3333, 0.0, 0.1149], ["C", 0.1667, 0.1667, 0.1149], ["C", 0.3333, 0.5, 0.1149], ["C", 0.5, 0.8333, 0.1149], ["C", 0.5, 0.3333, 0.1149], ["C", 0.6667, 0.6667, 0.1149], ["C", 0.8333, 0.0, 0.1149], ["C", 0.6667, 0.1667, 0.1149], ["C", 0.8333, 0.5, 0.1149], ["C", 0.0, 0.8333, 0.1149], ["C", 0.0, 0.3333, 0.1149], ["Si", 0.1667, 0.6667, 0.1532], ["Si", 0.3333, 0.0, 0.1532], ["Si", 0.1667, 0.1667, 0.1532], ["Si", 0.3333, 0.5, 0.1532], ["Si", 0.5, 0.8333, 0.1532], ["Si", 0.5, 0.3333, 0.1532], ["Si", 0.6667, 0.6667, 0.1532], ["Si", 0.8333, 0.0, 0.1532], ["Si", 0.6667, 0.1667, 0.1532], ["Si", 0.8333, 0.5, 0.1532], ["Si", 0.0, 0.8333, 0.1532], ["Si", 0.0, 0.3333, 0.1532], ["C", 1.0, 0.5, 0.1659], ["C", 0.1667, 0.8333, 0.1659], ["C", 0.0, 0.0, 0.1659], ["C", 0.1667, 0.3333, 0.1659], ["C", 0.3333, 0.6667, 0.1659], ["C", 0.3333, 0.1667, 0.1659], ["C", 0.5, 0.5, 0.1659], ["C", 0.6667, 0.8333, 0.1659], ["C", 0.5, 1.0, 0.1659], ["C", 0.6667, 0.3333, 0.1659], ["C", 0.8333, 0.6667, 0.1659], ["C", 0.8333, 0.1667, 0.1659], ["Si", 1.0, 0.5, 0.2043], ["Si", 0.1667, 0.8333, 0.2043], ["Si", 0.0, 0.0, 0.2043], ["Si", 0.1667, 0.3333, 0.2043], ["Si", 0.3333, 0.6667, 0.2043], ["Si", 0.3333, 0.1667, 0.2043], ["Si", 0.5, 0.5, 0.2043], ["Si", 0.6667, 0.8333, 0.2043], ["Si", 0.5, 1.0, 0.2043], ["Si", 0.6667, 0.3333, 0.2043], ["Si", 0.8333, 0.6667, 0.2043], ["Si", 0.8333, 0.1667, 0.2043], ["C", 0.1667, 0.6667, 0.2171], ["C", 0.3333, 0.0, 0.2171], ["C", 0.1667, 0.1667, 0.2171], ["C", 0.3333, 0.5, 0.2171], ["C", 0.5, 0.8333, 0.2171], ["C", 0.5, 0.3333, 0.2171], ["C", 0.6667, 0.6667, 0.2171], ["C", 0.8333, 0.0, 0.2171], ["C", 0.6667, 0.1667, 0.2171], ["C", 0.8333, 0.5, 0.2171], ["C", 0.0, 0.8333, 0.2171], ["C", 0.0, 0.3333, 0.2171], ["H", 0.1667, 0.6667, 0.2388], ["H", 0.3333, 0.0, 0.2388], ["H", 0.1667, 0.1667, 0.2388], ["H", 0.3333, 0.5, 0.2388], ["H", 0.5, 0.8333, 0.2388], ["H", 0.5, 0.3333, 0.2388], ["H", 0.6667, 0.6667, 0.2388], ["H", 0.8333, 0.0, 0.2388], ["H", 0.6667, 0.1667, 0.2388], ["H", 0.8333, 0.5, 0.2388], ["H", 0.0, 0.8333, 0.2388], ["H", 0.0, 0.3333, 0.2388], ["Ga", 0.1844, 0.7019, 0.7516], ["Ba", 0.8948, 0.5851, 0.8671], ["O", 0.6605, 0.3176, 0.5899], ["O", 0.6747, 0.3276, 0.8892], ["O", 0.657, 0.8246, 0.9667], ["O", 0.9578, 0.1618, 0.6341], ["O", 0.6381, 0.5815, 0.8713], ["O", 0.5073, 0.4959, 0.5895], ["Ga", 0.8479, 0.8484, 0.6718], ["Ga", 0.3558, 0.4853, 0.6458], ["O", 0.6435, 0.4942, 0.6338], ["Ba", 0.5642, 0.9014, 0.7826], ["O", 0.5458, 0.8648, 0.9155], ["Ga", 0.499, 0.3305, 0.6141], ["O", 0.4162, 0.9331, 0.8241], ["O", 0.4037, 0.1837, 0.7567], ["Ba", 0.1969, 0.3504, 0.8683], ["O", 0.2271, 0.5587, 0.7446], ["O", 0.0993, 0.8013, 0.8366], ["Ga", 0.3559, 0.5576, 0.7199], ["O", 0.3317, 0.1705, 0.9664], ["Ga", 0.4959, 0.8224, 0.9507], ["Ba", 0.2932, 0.1274, 0.8077], ["Ga", 0.8865, 0.4055, 0.6903], ["O", 0.9534, 0.6324, 0.9163], ["O", 0.009, 0.6595, 0.7368], ["O", 0.169, 0.8332, 0.9658], ["Ba", 0.849, 0.9871, 0.9308], ["O", 0.1693, 0.8283, 0.5915], ["O", 0.5032, 0.172, 0.6323], ["Ba", 0.6531, 0.5418, 0.9313], ["O", 0.8491, 0.6775, 0.9669], ["O", 0.6701, 0.0193, 0.6317], ["O", 0.2479, 0.6117, 0.8454], ["O", 0.3411, 0.8815, 0.7436], ["O", 0.4966, 0.6548, 0.6334], ["O", 0.617, 0.5357, 0.7548], ["O", 0.6623, 0.8288, 0.5896], ["Ga", 0.5396, 0.3753, 0.875], ["Ga", 0.9996, 0.7649, 0.7077], ["Ba", 0.9174, 0.9436, 0.8355], ["O", 0.4969, 0.3028, 0.8401], ["O", 0.8356, 0.5834, 0.8105], ["Ga", 0.985, 0.9659, 0.7574], ["O", 0.8357, 0.3295, 0.6547], ["Ba", 0.646, 0.1665, 0.8355], ["O", 0.3237, 0.5624, 0.6818], ["O", 0.6563, 0.0944, 0.6873], ["O", 0.343, 0.3116, 0.6445], ["O", 0.1508, 0.6902, 0.7902], ["Ba", 0.588, 0.5639, 0.8137], ["Ga", 0.0114, 0.6796, 0.9508], ["O", 0.8239, 0.1655, 0.5892], ["Ga", 0.8168, 0.9906, 0.612], ["Ba", 0.2229, 0.3077, 0.9442], ["O", 0.1658, 0.3305, 0.5891], ["Ba", 0.7816, 0.4258, 0.7642], ["O", 0.0397, 0.5959, 0.6808], ["Ga", 0.0294, 0.3278, 0.6118], ["O", 0.9745, 0.0016, 0.5896], ["O", 0.8112, 0.6675, 0.59], ["Ba", 0.8039, 0.1235, 0.7293], ["O", 0.0968, 0.9425, 0.7303], ["O", 0.3486, 0.1897, 0.5893], ["Ba", 0.8637, 0.3396, 0.9275], ["O", 0.7971, 0.7162, 0.7032], ["Ga", 0.7985, 0.1305, 0.661], ["O", 0.7854, 0.8658, 0.7544], ["Ga", 0.01, 0.7361, 0.8021], ["O", 0.0188, 0.235, 0.9057], ["O", 0.3617, 0.3895, 0.7212], ["O", 0.8461, 0.17, 0.9652], ["Ga", 0.6331, 0.1491, 0.6108], ["O", 0.0418, 0.1554, 0.7526], ["Ba", 0.5034, 0.7501, 0.8687], ["O", 0.5002, 0.9843, 0.9667], ["O", 0.7294, 0.1755, 0.7874], ["O", 0.0083, 0.5145, 0.9665], ["O", 0.8608, 0.0163, 0.6834], ["O", 0.6636, 0.3339, 0.9638], ["Ga", 0.6538, 0.6546, 0.6143], ["O", 0.3451, 0.0657, 0.6976], ["Ba", 0.4358, 0.8789, 0.69], ["Ga", 0.2481, 0.7612, 0.8275], ["O", 0.3589, 0.3855, 0.7872], ["O", 0.0274, 0.9072, 0.79], ["O", 0.804, 0.8275, 0.635], ["O", 0.17, 0.4751, 0.637], ["O", 0.5081, 0.0033, 0.587], ["Ba", 0.165, 0.0396, 0.6255], ["O", 0.6582, 0.844, 0.8272], ["O", 0.0165, 0.3324, 0.6953], ["O", 0.7606, 0.3591, 0.7167], ["O", 0.395, 0.3257, 0.9012], ["O", 0.3383, 0.6667, 0.9662], ["Ba", 0.3788, 0.7835, 0.6144], ["O", 0.4764, 0.4902, 0.9668], ["O", 0.5282, 0.7287, 0.7243], ["O", 0.0191, 0.025, 0.9662], ["O", 0.0957, 0.1933, 0.8289], ["Ba", 0.1093, 0.3537, 0.7871], ["Ga", 0.1316, 0.4901, 0.6733], ["Ba", 0.145, 0.1692, 0.696], ["O", 0.0044, 0.4743, 0.5913], ["Ba", 0.4517, 0.1192, 0.9299], ["O", 0.0287, 0.8573, 0.6737], ["Ga", 0.6813, 0.7019, 0.7334], ["Ba", 0.9166, 0.5891, 0.629], ["Ga", 0.4271, 0.3694, 0.7542], ["Ga", 0.3067, 0.0297, 0.7333], ["Ba", 0.5564, 0.2975, 0.6792]]}, "definitions": "The barrier for holes is the channel's valence edge less the insulator's, and that for electrons is the insulator's conduction edge less the channel's. By our own rule, the glass's valence edge passes over one filled level for every 20 anions, which in oxides usually puts it 0.2 to 0.7 eV under the highest, and with nitrogen can put it further. Its conduction edge passes over up to as many empty levels that are spread over fewer than ten atoms.", "run_times": ["r²SCAN and HSE06 on the channel's crystal (8 atoms): 8 s on 16 vCPUs (Intel Xeon).", "melt, quench and vibrations of the glass with PET-MAD, 6 runs (108 atoms): 1,733 to 1,853 s each on 4 vCPUs (AMD EPYC).", "r²SCAN relaxation of the glass in the DFT code, 6 runs (108 atoms): 305 to 753 s each on 16 vCPUs (AMD EPYC, Intel Xeon).", "levels of the glass in the DFT code, once with HSE06 and twice with dielectric-dependent PBE0, 6 runs (108 atoms): 420 to 962 s each on 16 vCPUs (AMD EPYC, Intel Xeon).", "melt and quench of the insulator on the channel with PET-MAD, 10 runs (279 atoms): 776 to 3,261 s each on 16 vCPUs (AMD EPYC, Intel Xeon).", "r²SCAN relaxation of the stack in the DFT code, 10 runs (375 atoms): 189 to 953 s each on 16 vCPUs (AMD EPYC, Intel Xeon)."]}